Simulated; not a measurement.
{"formula": "Ta2Ru5AlB2", "space_group": "P4/mbm", "property": "optical response and colour of a metal", "method": {"name": "r²SCAN", "program": "dft", "known_error": "In our tests on 21 metals, its reflectance near 633 nm missed the measured one by 4 percentage points in the median, but by 19 to 28 in copper, TiN and AuAl₂, and in an earlier test by 38 in VN."}, "notes": ["The spectrum is that of independent particles, without local fields or spin–orbit coupling. The free electrons' damping isn't calculated, but taken as 0.1 eV. The transitions between bands are smeared by 0.1 eV, and their lifetimes, which would smooth peaks and dips, are left out.", "A reflectance is a flat surface's at normal incidence, and the colour is that of its mirror reflection in daylight. They and ε are means over polarisations. The film is free-standing and has that mean ε, and the sunlight is AM1.5G. The sphere is far smaller than the wavelength, and a value for a range is a mean over photon energy.", "The lowest plasmon is taken as the first energy at which ε₁ rises through zero with an ε₂ under 2, or under 5 if that zero is sharp. The strongest peak of energy loss can lie far higher. Over 8 eV ε₁ often grazes zero, so the plasmon can be many eV wide, and another zero could have counted. Its energy hasn't been tested against measurement."], "values": {"unscreened_plasma_energy_of_free_electrons_eV": 3.43, "least_unscreened_plasma_energy_over_polarisations_eV": 1.95, "polarisation_of_plasmon_and_onset": "along c", "lowest_plasmon_eV": 9.79, "interband_onset_eV": null, "reflectance_percent": {"450 nm": 51, "550 nm": 51, "633 nm": 50, "650 nm": 50}, "permittivity_at_633_nm": {"ε1": 18, "ε2": 21}, "interband_ε2": {"0.5 eV": 42, "0.75 eV": 16, "1 eV": 15, "1.25 eV": 14, "1.5 eV": 15, "2 eV": 21, "3 eV": 23, "5 eV": 14}, "colour_CIELAB": {"L*": 77, "a*": -1, "b*": 0, "C*": 1}, "sunlight_absorbed_by_an_opaque_piece_percent": 49, "daylight_through_a_10_nm_film_percent": 18, "width_of_hyperbolic_range_eV": 0.0, "absorption_of_a_small_sphere_in_water_um2_per_um3": {"400 to 700 nm": 7.4, "700 to 1350 nm": 4.0}, "mean_interband_ε2_from_800_to_2500_nm": 18}, "structure": {"cell": {"a": 9.215, "c": 2.99}, "sites": [["Ta", "4g", 0.1771, 0.6771, 0], ["Ru", "2c", 0, 0.5, 0.5], ["Ru", "8j", 0.0697, 0.2147, 0.5], ["Al", "2a", 0, 0, 0], ["B", "4g", 0.3751, 0.8751, 0]], "relaxed_in": "r²SCAN", "starting_structure": "a calculated one from the Alexandria database"}, "ground_state": {"method": "r²SCAN", "program": "dft", "energy_above_hull_meV_per_atom": 0, "magnetic_order": "none"}, "notes_on_the_results": {"notes": ["The free electrons' plasma energy is 3.43 eV (1.9 across c and 5.3 along c). The plasmon is given for light polarised along c, where the crystal conducts best. That polarisation's ε₁ first rises through zero at 0.99 eV, but with an ε₂ of 9.5 that is too damped to count as a plasmon. The lowest zero that is sharp, or has little loss, is the plasmon at 9.79 eV.", "Up to 8 eV, the mean ε₂ of the transitions between bands has a local peak of 25 at 3.3 eV. For light polarised along c, the ε₂ of the transitions between bands is already over 1 at 0.3 eV, the lowest energy that is looked at, so no onset is given. A clear window, in which it stays under 1 just above the plasmon, is looked for only where the plasmon lies under 5 eV.", "Between 0.5 and 5 eV, a small sphere of it in water absorbs with its most prominent peak at 0.93 eV, where its cross-section for each volume is 5.8 μm² per μm³ and ε is −3.6 + 8.8i for the polarisation that absorbs most. By 5 eV that cross-section has risen further, to 38. The sphere's plasmon needs ε₁ near −3.5 and a small ε₂.", "From 4.03 eV to 5.09 eV, ε₁ is negative for one polarisation and positive for another, and that is the widest of several such stretches. But to count as hyperbolic it has to be larger in size than ε₂ in both, and no such range is 0.05 eV wide. Within that stretch it comes nearest at 4.66 eV, where ε is −1.6 + 16i across c and 1.6 + 16i along c."]}, "run_times": {"this_property": ["r²SCAN single point with independent-particle optics (20 atoms, 256 k-points, 270 bands, k·p interpolation between the k-points): 4.3 min on 4 vCPUs (AMD EPYC)."]}}